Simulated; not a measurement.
{"material": "MgAu on AlN(0001)", "family": "contacts to nitride semiconductors", "design": {"semiconductor": "AlN", "face": "(0001)", "contact": "MgAu"}, "name": "MgAu on AlN(0001)", "semiconductor": "AlN", "semiconductor_face": "(0001)", "contact": "MgAu", "contact_structure": "relaxed from COD 1510230", "contact_space_group": "Pm-3m", "spin": "none, so any magnetic order is left out", "terminating_element": null, "segregated_element": null, "method": "Periodic cells of alternating semiconductor and contact, each with two interfaces and its own orientation of the contact, which takes the strain. The learned potential PET-MAD chose each cell's endings and arrangement. Our DFT code then relaxed all but the semiconductor's middle in r²SCAN (PAW, 480 eV). A barrier joins r²SCAN's Fermi level to the bulk's HSE06 band edges through the electrostatic potential in that middle, with spin–orbit coupling in the valence edge. It is the named face's, and the interface energy is the mean of that face's and the opposite one's. The interface energy is against the bulk semiconductor and the strained contact, whose strain energy is the learned potential's, at the chemical potentials given, which are in the middle of any range that is left free, and against the pure element for any added atoms. That with no reservoir has each cell at the potentials that favour it least, of those that the two crystals allow. A relaxation has settled once its forces are under 0.12 eV/Å and the next step promises under 0.03 eV, or once they are under 0.35 eV/Å and two steps have gained under 0.03 eV.", "check_against_measurements": {"summary": "This method failed its comparison with measurements on such contacts. Against published electron barriers of 13 contacts on GaN and AlN, it was 1.16 eV off (root mean square), though studies of n-type and p-type layers differ by more than that among themselves. Within one study, the difference between two contacts was 1.00 eV off, which is worse than the 0.42 eV of predicting none. AlGaN₂, BN, most compounds and interface energies are unchecked. That comparison came before the search was made to favour stoichiometric faces, and a rerun of most of its cases was still worse than predicting none. The calculated gaps of GaN and AlN are 3.15 and 5.61 eV, against a measured 3.43 (Liu et al., MRS Proceedings) and 6.02 (Physical Review B 82, 075208, 2010). So these values are this method's, and aren't known to be a real contact's.", "properties": {}}, "notes": ["on this polar face the barrier is rough, as the potential's slope in the semiconductor's middle is followed in a straight line to the face", "every interface is clean and at 0 K; the search lets the outer 3 to 4 Å of each crystal mix, which for a reactive metal can take up most or all of the contact, as that may be only 11 Å thick", "the search is short and can miss the lowest arrangement, and the barriers have no image lowering or band bending", "the k-mesh is shifted to leave out the zone's centre, so states at a band's very edge aren't sampled; a negative barrier means that the Fermi level lies in the band, and its size is rough", "VASP supplied the band edges' small steps from the k-mesh to the true extrema, and the spin–orbit shift", "in choosing the cells, any more or less N than a stoichiometric face has was priced at whichever end of the semiconductor's range of chemical potentials favours it least", "the search could add or remove outer atoms, so the element that meets the contact needn't be the one that usually ends this face"], "electron_barrier_eV": 2.39, "hole_barrier_eV": 3.22, "hse06_band_gap_eV": 5.61, "interface_energy_J_per_m2": 1.8, "interface_energy_with_no_reservoir_J_per_m2": 1.94, "values_are": "means over the cells", "cells_without_a_result": 0, "barrier_standard_error_eV": 0.16, "barrier_standard_error_is": "from the 0.27 eV by which such a contact's cells usually scatter", "chemical_potentials_against_the_elements_eV": {"Al": -1.63, "N": -1.63, "Mg": -0.61, "Au": -0.61}, "cells": [{"contact_face": "(111)", "contact_strains_percent": [2.5, 2.5], "area_angstrom2": 58.5, "formula": "Al63Au21Mg22N63", "electron_barrier_eV": 2.3, "hole_barrier_eV": 3.3, "interface_energy_J_per_m2": 1.85, "rough_electron_barrier_at_the_opposite_face_eV": 2.67, "k_mesh": [4, 4, 1], "largest_force_eV_per_angstrom": 0.083, "relaxation_settled": true, "thickest_mixed_layer_angstrom": 0.0, "contact_atoms": 43, "contact_atoms_over_3.6_angstrom_from_the_semiconductors": 27, "structure_from_the_learned_potential": {"lattice_angstrom": [[-1.553, 8.069, 0.0], [-6.212, -5.38, 0.0], [-2.139, -5.618, 36.672]], "species": ["Au", "Au", "Mg", "Mg", "Au", "Au", "Au", "Au", "Mg", "Mg", "Mg", "Mg", "Mg", "N", "N", "N", "N", "N", "N", "N", "Al", "Al", "Al", "Al", "Al", "Al", "Al", "N", "N", "N", "N", "N", "N", "N", "Al", "Al", "Al", "Al", "Al", "Al", "Al", "N", "N", "N", "N", "N", "N", "N", "Al", "Al", "Al", "Al", "Al", "Al", "Al", "N", "N", "N", "N", "N", "N", "N", "Al", "Al", "Al", "Al", "Al", "Al", "Al", "N", "N", "N", "N", "N", "N", "N", "Al", "Al", "Al", "Al", "Al", "Al", "Al", "N", "N", "N", "N", "N", "N", "N", "Al", "Al", "Al", "Al", "Al", "Al", "Al", "N", "N", "N", "N", "N", "N", "N", "Al", "Al", "Al", "Al", "Al", "Al", "Al", "N", "N", "N", "N", "N", "N", "N", "Al", "Al", "Al", "Al", "Al", "Al", "Al", "N", "N", "N", "N", "N", "N", "N", "Al", "Al", "Al", "Al", "Al", "Al", "Al", "Au", "Au", "Au", "Au", "Au", "Mg", "Mg", "Mg", "Au", "Mg", "Mg", "Mg", "Au", "Au", "Au", "Mg", "Mg", "Mg", "Au", "Au", "Au", "Mg", "Mg", "Mg", "Au", "Au", "Au", "Mg", "Mg", "Mg"], "cartesian_positions_angstrom": [[-4.394, 2.426, -15.006], [-6.548, -2.321, -14.67], [-6.671, 0.621, -14.431], [-3.73, -2.894, -14.392], [-1.608, -1.023, -13.88], [-4.248, -0.079, -13.41], [-2.628, 4.221, -13.398], [-5.584, -4.744, -13.404], [-4.728, 2.59, -12.313], [-6.167, -1.772, -11.902], [-1.69, 0.949, -11.856], [-1.572, 6.33, -11.684], [-3.046, -1.835, -11.664], [-1.492, 2.619, -10.405], [-4.635, -2.6, -10.369], [-6.306, -0.029, -10.364], [-3.051, -0.006, -10.316], [-1.581, 8.018, -10.294], [-3.128, 5.44, -10.29], [-4.659, 2.679, -10.263], [-6.137, -3.62, -9.701], [-1.619, 4.412, -9.684], [-3.104, 1.8, -9.678], [-4.668, 4.462, -9.669], [-6.199, 1.786, -9.662], [-4.684, -0.811, -9.677], [-1.55, -0.877, -9.531], [-6.19, -3.59, -7.808], [-1.57, 4.46, -7.799], [-3.095, 1.793, -7.792], [-4.665, -0.873, -7.796], [-4.664, 4.485, -7.786], [-6.213, 1.784, -7.78], [-1.554, -0.893, -7.695], [-4.656, -2.676, -7.18], [-1.54, 2.675, -7.176], [-4.657, 2.687, -7.177], [-6.23, -0.007, -7.174], [-3.11, 5.364, -7.153], [-7.749, 2.697, -7.151], [-3.118, 0.012, -7.146], [-4.658, -2.685, -5.289], [-6.219, -0.004, -5.285], [-3.113, 0.004, -5.268], [-4.658, 2.688, -5.286], [0.006, 0.004, -5.27], [-1.548, 2.684, -5.286], [-3.106, 5.372, -5.272], [-6.207, -3.585, -4.672], [-1.554, 4.477, -4.672], [-4.664, -0.896, -4.672], [-6.21, 1.79, -4.674], [-1.553, -0.897, -4.676], [-3.106, 1.796, -4.672], [-4.662, 4.481, -4.674], [-6.212, -3.586, -2.781], [-1.553, 4.483, -2.781], [-4.659, -0.897, -2.781], [-6.212, 1.793, -2.781], [-1.553, -0.897, -2.781], [-3.106, 1.793, -2.781], [-4.659, 4.483, -2.781], [-4.659, -2.69, -2.193], [-6.212, 0.0, -2.193], [-3.106, 0.0, -2.193], [-4.659, 2.69, -2.193], [0.0, 0.0, -2.193], [-1.553, 2.69, -2.193], [-3.106, 5.38, -2.193], [-4.659, -2.69, -0.294], [-6.212, 0.0, -0.294], [-3.106, 0.0, -0.294], [-4.659, 2.69, -0.294], [0.0, 0.0, -0.294], [-1.553, 2.69, -0.294], [-3.106, 5.38, -0.294], [-6.212, -3.586, 0.294], [-1.553, 4.483, 0.294], [-4.659, -0.897, 0.294], [-6.212, 1.793, 0.294], [-1.553, -0.897, 0.294], [-3.106, 1.793, 0.294], [-4.659, 4.483, 0.294], [-6.212, -3.586, 2.193], [-1.553, 4.483, 2.193], [-4.659, -0.897, 2.193], [-6.212, 1.793, 2.193], [-1.553, -0.897, 2.193], [-3.106, 1.793, 2.193], [-4.659, 4.483, 2.193], [-4.659, -2.69, 2.781], [-6.212, 0.0, 2.781], [-3.106, 0.0, 2.781], [-4.659, 2.69, 2.781], [0.0, 0.0, 2.781], [-1.553, 2.69, 2.781], [-3.106, 5.38, 2.781], [-4.655, -2.689, 4.694], [-6.213, -0.004, 4.694], [-3.11, 0.003, 4.695], [-4.657, 2.691, 4.692], [0.0, 0.0, 4.698], [-1.553, 2.694, 4.692], [-3.106, 5.376, 4.689], [-6.213, -3.579, 5.253], [-1.557, 4.485, 5.269], [-4.661, -0.897, 5.265], [-6.206, 1.789, 5.255], [-1.559, -0.902, 5.25], [-3.104, 1.798, 5.263], [-4.655, 4.482, 5.265], [-1.564, -0.903, 7.162], [-6.204, 1.787, 7.173], [-6.21, -3.574, 7.172], [-3.1, 1.805, 7.183], [-1.562, 4.486, 7.194], [-4.646, 4.481, 7.188], [-4.662, -0.899, 7.192], [-1.56, 8.069, 7.666], [-3.105, 0.011, 7.718], [-6.221, -0.005, 7.742], [-1.549, 2.697, 7.755], [-4.658, 2.69, 7.743], [-4.645, -2.699, 7.729], [-3.106, 5.388, 7.768], [-0.022, 0.002, 9.567], [-3.116, 0.02, 9.637], [-6.224, -0.011, 9.686], [-1.525, 2.685, 9.706], [-4.682, 2.678, 9.682], [-3.103, 5.416, 9.725], [-4.629, -2.725, 9.677], [-4.653, -0.897, 10.194], [-6.262, 1.793, 10.192], [-6.184, -3.624, 10.201], [-1.56, -0.84, 10.257], [-3.106, 1.805, 10.294], [-1.571, 4.475, 10.35], [-4.62, 4.463, 10.333], [-7.598, 2.396, 12.401], [-3.252, 3.27, 12.505], [-2.601, 0.4, 12.582], [-4.547, -1.872, 12.528], [-7.111, -0.45, 12.852], [-5.109, 1.382, 13.238], [-3.486, 5.869, 13.319], [-6.884, -3.158, 13.344], [-5.709, 3.981, 14.256], [-7.788, 2.289, 15.142], [-3.133, 3.23, 15.209], [-4.712, -1.278, 15.124], [-3.649, 5.918, 16.102], [-5.214, 1.416, 15.997], [-6.776, -3.078, 16.078], [-7.271, -0.368, 16.808], [-2.632, 0.531, 16.774], [-5.725, 4.112, 17.066], [-4.682, -1.247, 17.841], [-7.856, 2.314, 17.875], [-3.093, 3.247, 17.916], [-3.675, 5.88, 18.99], [-5.209, 1.471, 18.827], [-6.727, -3.071, 18.88], [-7.237, -0.326, 19.575], [-2.665, 0.53, 19.549], [-5.703, 4.108, 19.949], [-4.726, -1.219, 20.601], [-7.713, 2.27, 20.611], [-3.135, 3.129, 20.626]]}, "structure_relaxed_in_r2scan": {"lattice_angstrom": [[-1.553, 8.069, 0.0], [-6.212, -5.38, 0.0], [-2.274, -5.56, 36.727]], "species": ["Au", "Au", "Mg", "Mg", "Au", "Au", "Au", "Au", "Mg", "Mg", "Mg", "Mg", "Mg", "N", "N", "N", "N", "N", "N", "N", "Al", "Al", "Al", "Al", "Al", "Al", "Al", "N", "N", "N", "N", "N", "N", "N", "Al", "Al", "Al", "Al", "Al", "Al", "Al", "N", "N", "N", "N", "N", "N", "N", "Al", "Al", "Al", "Al", "Al", "Al", "Al", "N", "N", "N", "N", "N", "N", "N", "Al", "Al", "Al", "Al", "Al", "Al", "Al", "N", "N", "N", "N", "N", "N", "N", "Al", "Al", "Al", "Al", "Al", "Al", "Al", "N", "N", "N", "N", "N", "N", "N", "Al", "Al", "Al", "Al", "Al", "Al", "Al", "N", "N", "N", "N", "N", "N", "N", "Al", "Al", "Al", "Al", "Al", "Al", "Al", "N", "N", "N", "N", "N", "N", "N", "Al", "Al", "Al", "Al", "Al", "Al", "Al", "N", "N", "N", "N", "N", "N", "N", "Al", "Al", "Al", "Al", "Al", "Al", "Al", "Au", "Au", "Au", "Au", "Au", "Mg", "Mg", "Mg", "Au", "Mg", "Mg", "Mg", "Au", "Au", "Au", "Mg", "Mg", "Mg", "Au", "Au", "Au", "Mg", "Mg", "Mg", "Au", "Au", "Au", "Mg", "Mg", "Mg"], "cartesian_positions_angstrom": [[-4.42, 2.403, -15.05], [-6.571, -2.383, -14.53], [-6.68, 0.581, -14.392], [-3.74, -2.929, -14.34], [-1.637, -1.077, -13.959], [-4.22, -0.016, -13.381], [-2.645, 4.16, -13.322], [-5.598, -4.825, -13.406], [-4.786, 2.611, -12.288], [-6.143, -1.669, -11.85], [-1.868, 1.382, -12.358], [-1.6, 6.418, -11.657], [-3.042, -1.731, -11.634], [-1.495, 2.643, -10.394], [-4.641, -2.59, -10.347], [-6.302, -0.025, -10.324], [-3.078, -0.022, -10.236], [-1.542, 7.995, -10.196], [-3.13, 5.472, -10.269], [-4.651, 2.683, -10.232], [-6.156, -3.634, -9.738], [-1.628, 4.433, -9.683], [-3.084, 1.786, -9.709], [-4.672, 4.477, -9.686], [-6.18, 1.781, -9.631], [-4.689, -0.818, -9.635], [-1.55, -0.839, -9.526], [-6.192, -3.588, -7.801], [-1.576, 4.465, -7.779], [-3.09, 1.797, -7.784], [-4.675, -0.878, -7.748], [-4.666, 4.489, -7.779], [-6.199, 1.776, -7.737], [-1.555, -0.892, -7.669], [-4.66, -2.683, -7.185], [-1.538, 2.674, -7.188], [-4.645, 2.69, -7.186], [-6.236, -0.009, -7.162], [-3.116, 5.368, -7.16], [-7.745, 2.699, -7.166], [-3.118, 0.017, -7.155], [-4.658, -2.687, -5.278], [-6.222, -0.005, -5.265], [-3.114, 0.006, -5.26], [-4.653, 2.69, -5.278], [0.008, 0.006, -5.265], [-1.546, 2.685, -5.281], [-3.107, 5.372, -5.262], [-6.208, -3.585, -4.68], [-1.556, 4.475, -4.678], [-4.663, -0.896, -4.68], [-6.208, 1.793, -4.685], [-1.552, -0.895, -4.689], [-3.103, 1.797, -4.68], [-4.662, 4.481, -4.682], [-6.212, -3.586, -2.781], [-1.553, 4.483, -2.781], [-4.659, -0.897, -2.781], [-6.212, 1.793, -2.781], [-1.553, -0.897, -2.781], [-3.106, 1.793, -2.781], [-4.659, 4.483, -2.781], [-4.659, -2.69, -2.193], [-6.212, 0.0, -2.193], [-3.106, 0.0, -2.193], [-4.659, 2.69, -2.193], [0.0, 0.0, -2.193], [-1.553, 2.69, -2.193], [-3.106, 5.38, -2.193], [-4.659, -2.69, -0.294], [-6.212, 0.0, -0.294], [-3.106, 0.0, -0.294], [-4.659, 2.69, -0.294], [0.0, 0.0, -0.294], [-1.553, 2.69, -0.294], [-3.106, 5.38, -0.294], [-6.212, -3.586, 0.294], [-1.553, 4.483, 0.294], [-4.659, -0.897, 0.294], [-6.212, 1.793, 0.294], [-1.553, -0.897, 0.294], [-3.106, 1.793, 0.294], [-4.659, 4.483, 0.294], [-6.212, -3.586, 2.193], [-1.553, 4.483, 2.193], [-4.659, -0.897, 2.193], [-6.212, 1.793, 2.193], [-1.553, -0.897, 2.193], [-3.106, 1.793, 2.193], [-4.659, 4.483, 2.193], [-4.659, -2.69, 2.781], [-6.212, 0.0, 2.781], [-3.106, 0.0, 2.781], [-4.659, 2.69, 2.781], [0.0, 0.0, 2.781], [-1.553, 2.69, 2.781], [-3.106, 5.38, 2.781], [-4.653, -2.69, 4.684], [-6.212, -0.005, 4.686], [-3.11, 0.002, 4.685], [-4.656, 2.691, 4.683], [-0.0, 0.001, 4.686], [-1.553, 2.693, 4.682], [-3.104, 5.376, 4.68], [-6.211, -3.578, 5.261], [-1.555, 4.483, 5.278], [-4.66, -0.899, 5.275], [-6.207, 1.789, 5.26], [-1.558, -0.902, 5.258], [-3.103, 1.798, 5.27], [-4.654, 4.483, 5.273], [-1.564, -0.903, 7.152], [-6.207, 1.785, 7.158], [-6.209, -3.572, 7.159], [-3.1, 1.803, 7.174], [-1.557, 4.484, 7.189], [-4.647, 4.48, 7.18], [-4.661, -0.905, 7.186], [-1.559, 8.072, 7.693], [-3.103, 0.008, 7.743], [-6.216, -0.002, 7.77], [-1.546, 2.692, 7.783], [-4.662, 2.685, 7.763], [-4.647, -2.707, 7.765], [-3.104, 5.388, 7.786], [-0.026, 0.016, 9.559], [-3.116, 0.016, 9.64], [-6.214, -0.006, 9.683], [-1.533, 2.689, 9.703], [-4.689, 2.67, 9.669], [-3.097, 5.414, 9.712], [-4.627, -2.731, 9.686], [-4.652, -0.905, 10.223], [-6.274, 1.803, 10.248], [-6.191, -3.621, 10.274], [-1.551, -0.839, 10.27], [-3.114, 1.808, 10.307], [-1.562, 4.48, 10.349], [-4.61, 4.454, 10.343], [-7.604, 2.359, 12.431], [-3.408, 3.278, 12.511], [-2.576, 0.452, 12.605], [-4.592, -1.714, 12.607], [-7.216, -0.493, 12.835], [-5.164, 1.343, 13.305], [-3.545, 5.882, 13.376], [-6.846, -3.167, 13.351], [-5.701, 4.039, 14.357], [-7.777, 2.268, 15.182], [-3.099, 3.186, 15.227], [-4.705, -1.293, 15.242], [-3.629, 5.858, 16.16], [-5.189, 1.396, 16.082], [-6.703, -3.137, 16.071], [-7.281, -0.416, 16.902], [-2.629, 0.509, 16.888], [-5.746, 4.088, 17.178], [-4.723, -1.222, 17.951], [-7.909, 2.267, 17.914], [-3.148, 3.211, 17.958], [-3.772, 5.863, 19.089], [-5.286, 1.481, 18.928], [-6.787, -3.082, 18.91], [-7.369, -0.342, 19.676], [-2.739, 0.525, 19.639], [-5.826, 4.121, 20.11], [-4.83, -1.207, 20.701], [-7.802, 2.267, 20.671], [-3.238, 3.147, 20.664]]}}, {"contact_face": "(111)", "contact_strains_percent": [0.7, 0.7], "area_angstrom2": 75.2, "formula": "Al81Au29Mg29N81", "electron_barrier_eV": 2.33, "hole_barrier_eV": 3.28, "interface_energy_J_per_m2": 1.85, "rough_electron_barrier_at_the_opposite_face_eV": 2.95, "k_mesh": [4, 4, 1], "largest_force_eV_per_angstrom": 0.131, "relaxation_settled": true, "thickest_mixed_layer_angstrom": 0.0, "contact_atoms": 58, "contact_atoms_over_3.6_angstrom_from_the_semiconductors": 38, "structure_from_the_learned_potential": {"lattice_angstrom": [[9.318, 0.0, 0.0], [-4.659, 8.069, 0.0], [2.51, 3.522, 36.944]], "species": ["Au", "Au", "Au", "Au", "Mg", "Mg", "Au", "Au", "Au", "Au", "Au", "Mg", "Mg", "Mg", "Mg", "Mg", "Mg", "Mg", "N", "N", "N", "N", "N", "N", "N", "N", "N", "Al", "Al", "Al", "Al", "Al", "Al", "Al", "Al", "Al", "N", "N", "N", "N", "N", "N", "N", "N", "N", "Al", "Al", "Al", "Al", "Al", "Al", "Al", "Al", "Al", "N", "N", "N", "N", "N", "N", "N", "N", "N", "Al", "Al", "Al", "Al", "Al", "Al", "Al", "Al", "Al", "N", "N", "N", "N", "N", "N", "N", "N", "N", "Al", "Al", "Al", "Al", "Al", "Al", "Al", "Al", "Al", "N", "N", "N", "N", "N", "N", "N", "N", "N", "Al", "Al", "Al", "Al", "Al", "Al", "Al", "Al", "Al", "N", "N", "N", "N", "N", "N", "N", "N", "N", "Al", "Al", "Al", "Al", "Al", "Al", "Al", "Al", "Al", "N", "N", "N", "N", "N", "N", "N", "N", "N", "Al", "Al", "Al", "Al", "Al", "Al", "Al", "Al", "Al", "N", "N", "N", "N", "N", "N", "N", "N", "N", "Al", "Al", "Al", "Al", "Al", "Al", "Al", "Al", "Al", "N", "N", "N", "N", "N", "N", "N", "N", "N", "Al", "Al", "Al", "Al", "Al", "Al", "Al", "Al", "Al", "Au", "Au", "Au", "Au", "Au", "Au", "Mg", "Mg", "Mg", "Mg", "Au", "Au", "Mg", "Mg", "Mg", "Mg", "Au", "Au", "Au", "Au", "Mg", "Mg", "Mg", "Mg", "Au", "Au", "Au", "Au", "Mg", "Mg", "Mg", "Mg", "Au", "Au", "Au", "Au", "Mg", "Mg", "Mg", "Mg"], "cartesian_positions_angstrom": [[-3.003, 5.407, -15.096], [-0.72, 0.95, -15.096], [1.644, 5.018, -14.135], [3.576, 0.839, -14.44], [-0.812, 3.749, -14.527], [6.199, -0.267, -14.394], [4.092, 3.705, -14.372], [1.269, 2.22, -13.449], [4.061, 6.577, -13.366], [-0.796, 6.273, -13.338], [6.393, 2.345, -13.484], [6.158, 4.894, -12.347], [1.819, -0.112, -12.284], [1.606, 6.27, -11.724], [4.647, 0.898, -11.834], [8.16, 0.89, -11.982], [3.092, 3.596, -11.794], [-0.042, 3.715, -11.674], [6.193, -0.027, -10.424], [3.081, 0.021, -10.38], [0.017, 0.037, -10.326], [4.585, 2.654, -10.392], [3.051, 5.344, -10.325], [0.052, 5.344, -10.274], [-1.452, 2.686, -10.35], [6.2, 5.347, -10.294], [1.562, 2.776, -10.27], [-0.065, 7.143, -9.678], [3.162, 7.161, -9.686], [6.244, 1.837, -9.762], [-3.123, 7.143, -9.683], [4.654, 4.478, -9.684], [-1.573, 4.495, -9.647], [3.049, 1.779, -9.641], [0.07, 1.791, -9.616], [1.566, 4.493, -9.513], [-0.012, 7.175, -7.802], [3.11, 7.172, -7.807], [6.218, 1.799, -7.859], [-3.107, 7.168, -7.795], [4.651, 4.475, -7.797], [-1.554, 4.482, -7.773], [3.096, 1.785, -7.77], [0.016, 1.793, -7.749], [1.556, 4.489, -7.679], [6.21, 0.008, -7.204], [6.205, 5.374, -7.174], [7.764, 2.685, -7.178], [4.663, 2.681, -7.189], [-1.561, 8.064, -7.163], [4.662, 8.066, -7.166], [-0.013, 5.388, -7.142], [3.12, 5.388, -7.144], [1.559, 2.685, -7.121], [-0.001, -0.003, -5.281], [-1.557, 2.686, -5.288], [-3.109, 5.377, -5.286], [3.104, -0.003, -5.28], [1.555, 2.686, -5.251], [-0.006, 5.384, -5.266], [6.211, 0.002, -5.306], [4.662, 2.686, -5.296], [3.113, 5.384, -5.267], [3.104, 7.176, -4.672], [6.211, 1.791, -4.676], [4.661, 4.479, -4.672], [-3.108, 7.17, -4.672], [-0.003, 1.791, -4.671], [-1.557, 4.481, -4.673], [0.001, 7.177, -4.672], [3.11, 1.791, -4.67], [1.553, 4.486, -4.67], [3.106, 7.173, -2.781], [6.212, 1.793, -2.781], [4.659, 4.483, -2.781], [-3.106, 7.173, -2.781], [0.0, 1.793, -2.781], [-1.553, 4.483, -2.781], [0.0, 7.173, -2.781], [3.106, 1.793, -2.781], [1.553, 4.483, -2.781], [0.0, 0.0, -2.193], [-1.553, 2.69, -2.193], [-3.106, 5.38, -2.193], [3.106, 0.0, -2.193], [1.553, 2.69, -2.193], [0.0, 5.38, -2.193], [6.212, 0.0, -2.193], [4.659, 2.69, -2.193], [3.106, 5.38, -2.193], [0.0, 0.0, -0.294], [-1.553, 2.69, -0.294], [-3.106, 5.38, -0.294], [3.106, 0.0, -0.294], [1.553, 2.69, -0.294], [0.0, 5.38, -0.294], [6.212, 0.0, -0.294], [4.659, 2.69, -0.294], [3.106, 5.38, -0.294], [3.106, 7.173, 0.294], [6.212, 1.793, 0.294], [4.659, 4.483, 0.294], [-3.106, 7.173, 0.294], [0.0, 1.793, 0.294], [-1.553, 4.483, 0.294], [0.0, 7.173, 0.294], [3.106, 1.793, 0.294], [1.553, 4.483, 0.294], [3.106, 7.173, 2.193], [6.212, 1.793, 2.193], [4.659, 4.483, 2.193], [-3.106, 7.173, 2.193], [0.0, 1.793, 2.193], [-1.553, 4.483, 2.193], [0.0, 7.173, 2.193], [3.106, 1.793, 2.193], [1.553, 4.483, 2.193], [0.0, 0.0, 2.781], [-1.553, 2.69, 2.781], [-3.106, 5.38, 2.781], [3.106, 0.0, 2.781], [1.553, 2.69, 2.781], [0.0, 5.38, 2.781], [6.212, 0.0, 2.781], [4.659, 2.69, 2.781], [3.106, 5.38, 2.781], [0.005, -0.003, 4.69], [-1.556, 2.688, 4.689], [-3.106, 5.385, 4.69], [3.101, -0.003, 4.686], [1.554, 2.688, 4.705], [-0.001, 5.381, 4.704], [6.21, 0.005, 4.694], [4.662, 2.686, 4.693], [3.108, 5.381, 4.698], [3.108, 7.182, 5.253], [6.215, 1.795, 5.274], [4.668, 4.48, 5.254], [-3.104, 7.174, 5.276], [-0.01, 1.787, 5.254], [-1.563, 4.479, 5.255], [-0.006, 7.186, 5.258], [3.115, 1.782, 5.258], [1.555, 4.485, 5.254], [1.556, 4.486, 7.2], [-1.567, 4.476, 7.17], [-0.013, 1.787, 7.169], [4.673, 4.48, 7.165], [3.11, 7.186, 7.163], [3.119, 1.772, 7.174], [-0.012, 7.194, 7.174], [6.219, 1.799, 7.207], [-3.104, 7.174, 7.21], [-0.03, 5.4, 7.665], [1.556, 2.655, 7.661], [3.141, 5.4, 7.682], [4.653, 2.694, 7.742], [1.553, 8.063, 7.739], [-1.542, 2.698, 7.761], [6.211, 5.376, 7.762], [9.313, 0.003, 7.758], [-1.557, 8.068, 7.796], [-0.008, 5.389, 9.577], [1.56, 2.68, 9.571], [3.121, 5.387, 9.602], [4.644, 2.694, 9.668], [1.548, 8.054, 9.661], [6.21, 5.364, 9.698], [9.302, 0.01, 9.692], [-1.519, 2.712, 9.73], [-1.566, 8.063, 9.785], [1.556, 4.485, 9.84], [6.207, 1.789, 10.193], [-1.527, 4.528, 10.298], [0.012, 7.132, 10.31], [0.051, 1.799, 10.288], [3.078, 1.826, 10.306], [3.109, 7.148, 10.308], [4.637, 4.498, 10.316], [-3.16, 7.145, 10.337], [-0.64, 5.756, 12.505], [1.563, 1.97, 12.485], [4.341, 6.093, 12.518], [4.035, 3.265, 12.638], [1.724, 7.268, 12.598], [6.59, 2.038, 12.7], [4.094, 0.574, 13.323], [6.425, 4.64, 13.415], [8.761, 0.574, 13.302], [1.833, 4.675, 13.415], [-0.513, 3.284, 14.2], [-2.877, 7.356, 14.192], [-0.544, 5.976, 15.262], [1.856, 1.998, 15.24], [4.123, 5.944, 15.277], [6.387, 1.985, 15.354], [8.755, 0.62, 16.091], [6.393, 4.609, 16.307], [4.126, 0.624, 16.151], [1.85, 4.652, 16.211], [4.113, 3.288, 17.243], [1.785, 7.334, 16.947], [-0.512, 3.324, 17.029], [-2.864, 7.339, 16.961], [6.497, 1.958, 18.074], [4.127, 5.995, 18.066], [1.781, 1.95, 18.026], [-0.522, 5.994, 18.042], [1.842, 4.628, 19.079], [4.148, 0.684, 19.034], [6.416, 4.591, 19.139], [8.793, 0.624, 18.94], [4.122, 3.37, 20.334], [1.84, 7.363, 19.72], [-0.515, 3.29, 19.827], [-2.851, 7.329, 19.646], [-0.606, 6.028, 20.788], [1.686, 1.778, 20.877], [4.255, 6.13, 20.871], [6.517, 1.954, 20.864]]}, "structure_relaxed_in_r2scan": {"lattice_angstrom": [[9.318, 0.0, 0.0], [-4.659, 8.069, 0.0], [2.468, 3.964, 37.048]], "species": ["Au", "Au", "Au", "Au", "Mg", "Mg", "Au", "Au", "Au", "Au", "Au", "Mg", "Mg", "Mg", "Mg", "Mg", "Mg", "Mg", "N", "N", "N", "N", "N", "N", "N", "N", "N", "Al", "Al", "Al", "Al", "Al", "Al", "Al", "Al", "Al", "N", "N", "N", "N", "N", "N", "N", "N", "N", "Al", "Al", "Al", "Al", "Al", "Al", "Al", "Al", "Al", "N", "N", "N", "N", "N", "N", "N", "N", "N", "Al", "Al", "Al", "Al", "Al", "Al", "Al", "Al", "Al", "N", "N", "N", "N", "N", "N", "N", "N", "N", "Al", "Al", "Al", "Al", "Al", "Al", "Al", "Al", "Al", "N", "N", "N", "N", "N", "N", "N", "N", "N", "Al", "Al", "Al", "Al", "Al", "Al", "Al", "Al", "Al", "N", "N", "N", "N", "N", "N", "N", "N", "N", "Al", "Al", "Al", "Al", "Al", "Al", "Al", "Al", "Al", "N", "N", "N", "N", "N", "N", "N", "N", "N", "Al", "Al", "Al", "Al", "Al", "Al", "Al", "Al", "Al", "N", "N", "N", "N", "N", "N", "N", "N", "N", "Al", "Al", "Al", "Al", "Al", "Al", "Al", "Al", "Al", "N", "N", "N", "N", "N", "N", "N", "N", "N", "Al", "Al", "Al", "Al", "Al", "Al", "Al", "Al", "Al", "Au", "Au", "Au", "Au", "Au", "Au", "Mg", "Mg", "Mg", "Mg", "Au", "Au", "Mg", "Mg", "Mg", "Mg", "Au", "Au", "Au", "Au", "Mg", "Mg", "Mg", "Mg", "Au", "Au", "Au", "Au", "Mg", "Mg", "Mg", "Mg", "Au", "Au", "Au", "Au", "Mg", "Mg", "Mg", "Mg"], "cartesian_positions_angstrom": [[-2.876, 4.809, -15.259], [-0.556, 0.655, -15.269], [1.679, 4.665, -13.89], [3.966, 0.609, -14.91], [-0.654, 3.363, -14.469], [6.388, -0.616, -14.403], [4.198, 3.324, -14.236], [1.559, 1.909, -13.414], [4.027, 6.102, -13.452], [-0.706, 6.07, -13.433], [6.591, 1.974, -13.423], [6.267, 4.83, -12.321], [1.686, -0.683, -14.201], [1.568, 6.253, -11.63], [4.361, 0.707, -11.899], [8.756, 0.475, -12.246], [3.126, 3.604, -11.695], [0.013, 3.59, -11.616], [6.164, -0.068, -10.349], [3.154, 0.029, -10.259], [-0.028, 0.031, -10.269], [4.577, 2.676, -10.36], [3.05, 5.344, -10.256], [0.065, 5.337, -10.227], [-1.462, 2.732, -10.273], [6.214, 5.348, -10.294], [1.554, 2.765, -10.226], [-0.046, 7.144, -9.614], [3.133, 7.18, -9.662], [6.241, 1.808, -9.833], [-3.096, 7.183, -9.818], [4.677, 4.495, -9.671], [-1.567, 4.511, -9.636], [3.062, 1.771, -9.619], [0.026, 1.773, -9.615], [1.562, 4.483, -9.484], [-0.004, 7.163, -7.733], [3.101, 7.172, -7.765], [6.212, 1.79, -7.859], [-3.104, 7.172, -7.827], [4.654, 4.478, -7.771], [-1.551, 4.495, -7.742], [3.098, 1.797, -7.736], [0.011, 1.793, -7.729], [1.556, 4.482, -7.644], [6.209, 0.014, -7.194], [6.207, 5.398, -7.194], [7.751, 2.685, -7.203], [4.674, 2.679, -7.196], [-1.571, 8.06, -7.183], [4.674, 8.056, -7.192], [-0.011, 5.385, -7.126], [3.122, 5.39, -7.144], [1.555, 2.676, -7.12], [0.0, -0.0, -5.282], [-1.559, 2.687, -5.288], [-3.106, 5.381, -5.284], [3.1, -0.004, -5.274], [1.554, 2.686, -5.239], [-0.007, 5.38, -5.242], [6.217, 0.007, -5.28], [4.663, 2.693, -5.283], [3.114, 5.38, -5.254], [3.111, 7.176, -4.684], [6.212, 1.796, -4.685], [4.667, 4.484, -4.682], [-3.11, 7.171, -4.684], [-0.006, 1.79, -4.685], [-1.561, 4.479, -4.684], [-0.001, 7.179, -4.685], [3.112, 1.788, -4.683], [1.554, 4.485, -4.676], [3.106, 7.173, -2.781], [6.212, 1.793, -2.781], [4.659, 4.483, -2.781], [-3.106, 7.173, -2.781], [0.0, 1.793, -2.781], [-1.553, 4.483, -2.781], [0.0, 7.173, -2.781], [3.106, 1.793, -2.781], [1.553, 4.483, -2.781], [0.0, 0.0, -2.193], [-1.553, 2.69, -2.193], [-3.106, 5.38, -2.193], [3.106, 0.0, -2.193], [1.553, 2.69, -2.193], [0.0, 5.38, -2.193], [6.212, 0.0, -2.193], [4.659, 2.69, -2.193], [3.106, 5.38, -2.193], [0.0, 0.0, -0.294], [-1.553, 2.69, -0.294], [-3.106, 5.38, -0.294], [3.106, 0.0, -0.294], [1.553, 2.69, -0.294], [0.0, 5.38, -0.294], [6.212, 0.0, -0.294], [4.659, 2.69, -0.294], [3.106, 5.38, -0.294], [3.106, 7.173, 0.294], [6.212, 1.793, 0.294], [4.659, 4.483, 0.294], [-3.106, 7.173, 0.294], [0.0, 1.793, 0.294], [-1.553, 4.483, 0.294], [0.0, 7.173, 0.294], [3.106, 1.793, 0.294], [1.553, 4.483, 0.294], [3.106, 7.173, 2.193], [6.212, 1.793, 2.193], [4.659, 4.483, 2.193], [-3.106, 7.173, 2.193], [0.0, 1.793, 2.193], [-1.553, 4.483, 2.193], [0.0, 7.173, 2.193], [3.106, 1.793, 2.193], [1.553, 4.483, 2.193], [0.0, 0.0, 2.781], [-1.553, 2.69, 2.781], [-3.106, 5.38, 2.781], [3.106, 0.0, 2.781], [1.553, 2.69, 2.781], [0.0, 5.38, 2.781], [6.212, 0.0, 2.781], [4.659, 2.69, 2.781], [3.106, 5.38, 2.781], [0.004, -0.002, 4.682], [-1.557, 2.688, 4.679], [-3.106, 5.384, 4.683], [3.1, -0.002, 4.678], [1.555, 2.685, 4.687], [-0.004, 5.384, 4.686], [6.21, 0.006, 4.688], [4.662, 2.687, 4.687], [3.111, 5.382, 4.679], [3.108, 7.178, 5.266], [6.215, 1.797, 5.289], [4.664, 4.482, 5.268], [-3.104, 7.174, 5.287], [-0.008, 1.79, 5.264], [-1.56, 4.478, 5.265], [-0.007, 7.184, 5.269], [3.113, 1.782, 5.271], [1.556, 4.486, 5.246], [1.559, 4.488, 7.139], [-1.56, 4.474, 7.162], [-0.011, 1.791, 7.163], [4.664, 4.481, 7.168], [3.106, 7.178, 7.164], [3.116, 1.774, 7.176], [-0.013, 7.19, 7.172], [6.221, 1.802, 7.207], [-3.106, 7.173, 7.201], [-0.008, 5.386, 7.691], [1.554, 2.683, 7.687], [3.116, 5.386, 7.726], [4.652, 2.695, 7.775], [1.552, 8.063, 7.763], [-1.537, 2.699, 7.801], [6.215, 5.373, 7.782], [9.311, 0.004, 7.778], [-1.561, 8.064, 7.823], [0.014, 5.379, 9.565], [1.56, 2.708, 9.56], [3.1, 5.376, 9.626], [4.646, 2.694, 9.687], [1.546, 8.058, 9.665], [6.22, 5.359, 9.683], [9.299, 0.014, 9.682], [-1.514, 2.707, 9.748], [-1.576, 8.054, 9.788], [1.547, 4.483, 10.056], [6.212, 1.787, 10.234], [-1.516, 4.537, 10.335], [0.011, 7.121, 10.304], [0.073, 1.795, 10.316], [3.06, 1.823, 10.308], [3.114, 7.148, 10.318], [4.645, 4.513, 10.326], [-3.18, 7.132, 10.38], [-0.579, 5.716, 12.498], [1.584, 1.981, 12.491], [4.501, 6.135, 12.496], [4.077, 3.286, 12.663], [1.796, 7.205, 12.608], [6.58, 1.97, 12.737], [4.118, 0.541, 13.349], [6.499, 4.621, 13.41], [8.819, 0.563, 13.366], [1.873, 4.645, 13.44], [-0.482, 3.254, 14.279], [-2.819, 7.323, 14.31], [-0.447, 6.004, 15.262], [1.903, 1.984, 15.256], [4.177, 5.979, 15.319], [6.489, 1.964, 15.419], [8.858, 0.646, 16.182], [6.542, 4.646, 16.259], [4.183, 0.602, 16.149], [1.867, 4.671, 16.212], [4.195, 3.338, 17.192], [1.868, 7.362, 17.086], [-0.448, 3.331, 17.112], [-2.794, 7.35, 17.094], [6.54, 2.028, 18.14], [4.184, 6.029, 18.131], [1.859, 2.002, 18.014], [-0.456, 6.014, 18.084], [1.885, 4.679, 19.034], [4.217, 0.664, 18.988], [6.521, 4.669, 19.117], [8.85, 0.653, 19.002], [4.207, 3.328, 20.041], [1.88, 7.369, 19.902], [-0.413, 3.332, 19.923], [-2.774, 7.391, 19.81], [-0.555, 6.032, 20.892], [1.836, 1.9, 20.853], [4.295, 6.129, 20.932], [6.591, 1.987, 20.887]]}}, {"contact_face": "(110)", "contact_strains_percent": [3.8, -7.0], "area_angstrom2": 58.5, "formula": "Al63Au21Mg25N63", "electron_barrier_eV": 2.55, "hole_barrier_eV": 3.06, "interface_energy_J_per_m2": 1.69, "rough_electron_barrier_at_the_opposite_face_eV": 1.94, "k_mesh": [6, 4, 1], "largest_force_eV_per_angstrom": 0.103, "relaxation_settled": true, "thickest_mixed_layer_angstrom": 0.0, "contact_atoms": 46, "contact_atoms_over_3.6_angstrom_from_the_semiconductors": 32, "structure_from_the_learned_potential": {"lattice_angstrom": [[0.0, 5.38, 0.0], [-10.871, -2.69, 0.0], [2.379, -1.855, 36.709]], "species": ["Mg", "Mg", "Mg", "Au", "Mg", "Au", "Au", "Au", "Au", "Mg", "Mg", "Mg", "Mg", "Mg", "N", "N", "N", "N", "N", "N", "N", "Al", "Al", "Al", "Al", "Al", "Al", "Al", "N", "N", "N", "N", "N", "N", "N", "Al", "Al", "Al", "Al", "Al", "Al", "Al", "N", "N", "N", "N", "N", "N", "N", "Al", "Al", "Al", "Al", "Al", "Al", "Al", "N", "N", "N", "N", "N", "N", "N", "Al", "Al", "Al", "Al", "Al", "Al", "Al", "N", "N", "N", "N", "N", "N", "N", "Al", "Al", "Al", "Al", "Al", "Al", "Al", "N", "N", "N", "N", "N", "N", "N", "Al", "Al", "Al", "Al", "Al", "Al", "Al", "N", "N", "N", "N", "N", "N", "N", "Al", "Al", "Al", "Al", "Al", "Al", "Al", "N", "N", "N", "N", "N", "N", "N", "Al", "Al", "Al", "Al", "Al", "Al", "Al", "N", "N", "N", "N", "N", "N", "N", "Al", "Al", "Al", "Al", "Al", "Al", "Al", "Au", "Au", "Au", "Au", "Mg", "Mg", "Mg", "Mg", "Au", "Au", "Mg", "Mg", "Au", "Mg", "Au", "Mg", "Au", "Au", "Au", "Au", "Mg", "Mg", "Mg", "Mg", "Au", "Au", "Au", "Au", "Mg", "Mg", "Mg", "Mg"], "cartesian_positions_angstrom": [[-8.696, -0.359, -14.59], [-5.892, 1.786, -14.558], [-0.569, -0.254, -14.53], [-5.671, -0.927, -14.218], [-3.167, 3.461, -14.298], [-8.751, 2.392, -14.312], [-3.2, 0.79, -14.198], [-0.589, 2.397, -14.066], [-7.431, 0.692, -12.584], [-1.679, 1.059, -11.885], [-10.751, 0.893, -11.833], [-4.654, 0.768, -11.852], [-9.248, -1.77, -11.863], [-6.227, 3.478, -11.785], [-10.853, 2.662, -10.455], [-3.105, 0.072, -10.379], [-4.73, 2.654, -10.364], [-1.514, 2.649, -10.349], [-9.368, -0.032, -10.323], [-7.769, 2.766, -10.321], [-6.146, -0.034, -10.283], [-1.593, 4.458, -9.735], [-9.272, 1.776, -9.671], [-4.597, -0.937, -9.658], [-3.133, 1.848, -9.669], [-6.246, 1.766, -9.635], [-7.755, -0.84, -9.634], [-0.013, 1.757, -9.613], [-1.551, 4.482, -7.843], [-9.318, 1.79, -7.804], [-4.638, -0.907, -7.787], [-3.113, 1.806, -7.797], [-6.225, 1.791, -7.771], [-7.765, -0.882, -7.77], [-0.002, 1.772, -7.766], [-3.095, 0.006, -7.18], [-1.559, 2.694, -7.176], [-0.006, 5.361, -7.165], [-6.2, -0.004, -7.161], [-7.77, 2.697, -7.16], [-4.664, 2.687, -7.156], [-9.32, -0.001, -7.155], [-9.321, 0.001, -5.28], [-6.207, -0.003, -5.281], [-7.769, 2.69, -5.281], [-3.1, 0.001, -5.295], [-4.66, 2.688, -5.279], [-0.003, -0.008, -5.287], [-1.554, 2.693, -5.293], [-0.003, 1.791, -4.674], [-7.764, -0.896, -4.67], [-9.319, 1.793, -4.666], [-4.654, -0.897, -4.671], [-6.213, 1.792, -4.669], [-1.556, 4.481, -4.668], [-3.105, 1.792, -4.672], [0.0, 1.793, -2.781], [-7.765, -0.897, -2.781], [-9.318, 1.793, -2.781], [-4.659, -0.897, -2.781], [-6.212, 1.793, -2.781], [-1.553, 4.483, -2.781], [-3.106, 1.793, -2.781], [-9.318, 0.0, -2.193], [-6.212, 0.0, -2.193], [-7.765, 2.69, -2.193], [-3.106, 0.0, -2.193], [-4.659, 2.69, -2.193], [0.0, 0.0, -2.193], [-1.553, 2.69, -2.193], [-9.318, 0.0, -0.294], [-6.212, 0.0, -0.294], [-7.765, 2.69, -0.294], [-3.106, 0.0, -0.294], [-4.659, 2.69, -0.294], [0.0, 0.0, -0.294], [-1.553, 2.69, -0.294], [0.0, 1.793, 0.294], [-7.765, -0.897, 0.294], [-9.318, 1.793, 0.294], [-4.659, -0.897, 0.294], [-6.212, 1.793, 0.294], [-1.553, 4.483, 0.294], [-3.106, 1.793, 0.294], [0.0, 1.793, 2.193], [-7.765, -0.897, 2.193], [-9.318, 1.793, 2.193], [-4.659, -0.897, 2.193], [-6.212, 1.793, 2.193], [-1.553, 4.483, 2.193], [-3.106, 1.793, 2.193], [-9.318, 0.0, 2.781], [-6.212, 0.0, 2.781], [-7.765, 2.69, 2.781], [-3.106, 0.0, 2.781], [-4.659, 2.69, 2.781], [0.0, 0.0, 2.781], [-1.553, 2.69, 2.781], [-9.321, 0.002, 4.683], [-6.207, -0.002, 4.691], [-7.763, 2.688, 4.682], [-3.105, 0.002, 4.69], [-4.651, 2.688, 4.695], [-0.006, 0.004, 4.699], [-1.558, 2.691, 4.693], [-0.004, 1.803, 5.261], [-7.769, -0.897, 5.243], [-9.317, 1.797, 5.25], [-4.65, -0.898, 5.262], [-6.208, 1.794, 5.252], [-1.563, 4.481, 5.268], [-3.102, 1.788, 5.275], [-7.776, -0.894, 7.15], [-9.313, 1.808, 7.163], [-6.207, 1.791, 7.167], [-10.869, -0.876, 7.183], [-4.645, -0.901, 7.185], [-1.569, 4.477, 7.193], [-3.098, 1.78, 7.209], [-0.009, 0.008, 7.697], [-6.22, -0.015, 7.694], [-7.755, 2.701, 7.714], [-9.307, 0.022, 7.724], [-4.656, 2.684, 7.735], [-1.552, 2.689, 7.771], [-3.107, -0.007, 7.788], [-0.021, 0.024, 9.597], [-6.244, -0.051, 9.598], [-7.731, 2.698, 9.647], [-9.294, 0.073, 9.669], [-4.677, 2.673, 9.666], [-1.538, 2.674, 9.73], [-3.118, -0.02, 9.779], [-6.212, 1.722, 10.191], [-9.334, 1.894, 10.2], [-10.8, -0.896, 10.218], [-4.72, -0.92, 10.264], [-7.79, -0.9, 10.314], [-1.512, 4.477, 10.316], [-3.126, 1.811, 10.322], [-9.293, -1.865, 12.423], [-5.975, 0.444, 12.522], [-0.666, 4.369, 12.779], [-3.704, 2.412, 12.787], [-3.338, -0.292, 13.0], [-6.547, 3.126, 13.048], [-8.746, 0.807, 13.045], [-1.012, 1.722, 13.063], [-4.906, 3.99, 15.133], [-10.317, 0.106, 15.222], [-10.305, 2.783, 15.218], [-4.97, 1.305, 15.231], [-7.657, 2.003, 15.44], [-2.184, 3.395, 15.256], [-2.207, 0.692, 15.4], [-7.609, -0.684, 15.438], [-0.82, 4.427, 17.607], [-9.036, -1.766, 17.673], [-3.539, 2.353, 17.59], [-6.254, 0.407, 17.712], [-0.808, 1.744, 17.555], [-9.022, 0.94, 17.667], [-3.586, -0.344, 17.594], [-6.229, 3.084, 17.636], [-10.437, -0.113, 19.894], [-7.65, 1.938, 20.008], [-2.125, 0.724, 19.833], [-4.884, 4.207, 19.945], [-10.344, 2.589, 20.063], [-7.663, -0.751, 19.903], [-2.195, 3.417, 19.987], [-4.852, 1.52, 19.986]]}, "structure_relaxed_in_r2scan": {"lattice_angstrom": [[0.0, 5.38, 0.0], [-10.871, -2.69, 0.0], [2.355, -1.831, 36.688]], "species": ["Mg", "Mg", "Mg", "Au", "Mg", "Au", "Au", "Au", "Au", "Mg", "Mg", "Mg", "Mg", "Mg", "N", "N", "N", "N", "N", "N", "N", "Al", "Al", "Al", "Al", "Al", "Al", "Al", "N", "N", "N", "N", "N", "N", "N", "Al", "Al", "Al", "Al", "Al", "Al", "Al", "N", "N", "N", "N", "N", "N", "N", "Al", "Al", "Al", "Al", "Al", "Al", "Al", "N", "N", "N", "N", "N", "N", "N", "Al", "Al", "Al", "Al", "Al", "Al", "Al", "N", "N", "N", "N", "N", "N", "N", "Al", "Al", "Al", "Al", "Al", "Al", "Al", "N", "N", "N", "N", "N", "N", "N", "Al", "Al", "Al", "Al", "Al", "Al", "Al", "N", "N", "N", "N", "N", "N", "N", "Al", "Al", "Al", "Al", "Al", "Al", "Al", "N", "N", "N", "N", "N", "N", "N", "Al", "Al", "Al", "Al", "Al", "Al", "Al", "N", "N", "N", "N", "N", "N", "N", "Al", "Al", "Al", "Al", "Al", "Al", "Al", "Au", "Au", "Au", "Au", "Mg", "Mg", "Mg", "Mg", "Au", "Au", "Mg", "Mg", "Au", "Mg", "Au", "Mg", "Au", "Au", "Au", "Au", "Mg", "Mg", "Mg", "Mg", "Au", "Au", "Au", "Au", "Mg", "Mg", "Mg", "Mg"], "cartesian_positions_angstrom": [[-8.695, -0.393, -14.619], [-5.865, 1.701, -14.582], [-0.522, -0.207, -14.536], [-5.662, -1.024, -14.278], [-3.14, 3.454, -14.336], [-8.714, 2.355, -14.242], [-3.168, 0.781, -14.218], [-0.558, 2.446, -14.07], [-7.363, 0.564, -12.613], [-1.673, 1.139, -11.926], [-10.6, 0.958, -11.913], [-4.645, 0.691, -11.898], [-9.244, -1.71, -11.891], [-6.274, 3.347, -11.87], [-10.841, 2.667, -10.414], [-3.113, 0.064, -10.345], [-4.73, 2.663, -10.308], [-1.536, 2.638, -10.293], [-9.364, -0.016, -10.27], [-7.765, 2.766, -10.267], [-6.143, -0.017, -10.197], [-1.586, 4.456, -9.764], [-9.272, 1.79, -9.662], [-4.61, -0.937, -9.651], [-3.146, 1.838, -9.668], [-6.241, 1.776, -9.626], [-7.746, -0.838, -9.64], [-0.015, 1.767, -9.624], [-1.55, 4.484, -7.828], [-9.321, 1.796, -7.771], [-4.636, -0.907, -7.75], [-3.118, 1.8, -7.767], [-6.225, 1.8, -7.733], [-7.767, -0.878, -7.741], [-0.004, 1.775, -7.746], [-3.092, 0.003, -7.186], [-1.562, 2.696, -7.193], [-0.01, 5.365, -7.174], [-6.2, -0.0, -7.173], [-7.772, 2.702, -7.164], [-4.663, 2.688, -7.158], [-9.322, 0.001, -7.165], [-9.322, 0.003, -5.27], [-6.208, -0.002, -5.27], [-7.772, 2.692, -5.268], [-3.097, 0.002, -5.281], [-4.66, 2.69, -5.264], [-0.005, -0.004, -5.278], [-1.555, 2.695, -5.286], [-0.004, 1.794, -4.683], [-7.764, -0.894, -4.679], [-9.322, 1.794, -4.675], [-4.654, -0.894, -4.68], [-6.215, 1.793, -4.679], [-1.554, 4.481, -4.676], [-3.105, 1.794, -4.681], [0.0, 1.793, -2.781], [-7.765, -0.897, -2.781], [-9.318, 1.793, -2.781], [-4.659, -0.897, -2.781], [-6.212, 1.793, -2.781], [-1.553, 4.483, -2.781], [-3.106, 1.793, -2.781], [-9.318, 0.0, -2.193], [-6.212, 0.0, -2.193], [-7.765, 2.69, -2.193], [-3.106, 0.0, -2.193], [-4.659, 2.69, -2.193], [0.0, 0.0, -2.193], [-1.553, 2.69, -2.193], [-9.318, 0.0, -0.294], [-6.212, 0.0, -0.294], [-7.765, 2.69, -0.294], [-3.106, 0.0, -0.294], [-4.659, 2.69, -0.294], [0.0, 0.0, -0.294], [-1.553, 2.69, -0.294], [0.0, 1.793, 0.294], [-7.765, -0.897, 0.294], [-9.318, 1.793, 0.294], [-4.659, -0.897, 0.294], [-6.212, 1.793, 0.294], [-1.553, 4.483, 0.294], [-3.106, 1.793, 0.294], [0.0, 1.793, 2.193], [-7.765, -0.897, 2.193], [-9.318, 1.793, 2.193], [-4.659, -0.897, 2.193], [-6.212, 1.793, 2.193], [-1.553, 4.483, 2.193], [-3.106, 1.793, 2.193], [-9.318, 0.0, 2.781], [-6.212, 0.0, 2.781], [-7.765, 2.69, 2.781], [-3.106, 0.0, 2.781], [-4.659, 2.69, 2.781], [0.0, 0.0, 2.781], [-1.553, 2.69, 2.781], [-9.321, 0.003, 4.673], [-6.207, -0.004, 4.68], [-7.762, 2.688, 4.672], [-3.103, 0.001, 4.681], [-4.651, 2.688, 4.684], [-0.005, 0.001, 4.687], [-1.556, 2.689, 4.684], [-0.002, 1.8, 5.274], [-7.769, -0.897, 5.255], [-9.316, 1.796, 5.263], [-4.648, -0.898, 5.276], [-6.207, 1.793, 5.262], [-1.56, 4.479, 5.284], [-3.102, 1.787, 5.29], [-7.774, -0.897, 7.142], [-9.312, 1.802, 7.156], [-6.206, 1.791, 7.155], [-10.866, -0.883, 7.174], [-4.646, -0.902, 7.177], [-1.565, 4.474, 7.189], [-3.1, 1.78, 7.201], [-0.003, 0.004, 7.736], [-6.219, -0.013, 7.721], [-7.755, 2.697, 7.745], [-9.306, 0.017, 7.76], [-4.658, 2.683, 7.773], [-1.548, 2.682, 7.804], [-3.106, -0.009, 7.824], [-0.001, 0.016, 9.608], [-6.239, -0.032, 9.593], [-7.736, 2.695, 9.641], [-9.296, 0.055, 9.67], [-4.675, 2.677, 9.674], [-1.538, 2.672, 9.723], [-3.112, -0.017, 9.772], [-6.217, 1.733, 10.237], [-9.32, 1.874, 10.252], [-10.803, -0.905, 10.267], [-4.723, -0.91, 10.289], [-7.778, -0.901, 10.32], [-1.5, 4.477, 10.333], [-3.121, 1.814, 10.359], [-9.273, -1.85, 12.429], [-6.017, 0.432, 12.544], [-0.68, 4.429, 12.772], [-3.71, 2.356, 12.821], [-3.358, -0.333, 12.999], [-6.529, 3.112, 13.05], [-8.793, 0.818, 13.061], [-1.015, 1.777, 13.066], [-4.913, 3.983, 15.165], [-10.358, 0.081, 15.251], [-10.308, 2.768, 15.21], [-4.971, 1.295, 15.231], [-7.654, 2.009, 15.397], [-2.201, 3.4, 15.282], [-2.2, 0.7, 15.374], [-7.626, -0.678, 15.406], [-0.789, 4.45, 17.594], [-9.07, -1.726, 17.639], [-3.594, 2.339, 17.594], [-6.219, 0.382, 17.655], [-0.841, 1.759, 17.572], [-8.996, 0.974, 17.644], [-3.561, -0.356, 17.587], [-6.275, 3.063, 17.622], [-10.42, -0.054, 19.891], [-7.66, 1.956, 19.966], [-2.138, 0.721, 19.843], [-4.893, 4.146, 19.914], [-10.34, 2.638, 20.032], [-7.661, -0.728, 19.867], [-2.19, 3.414, 19.956], [-4.883, 1.46, 19.975]]}}], "notes_on_the_results": {"notes": ["the search could add or remove atoms at the chemical potentials given, as if from a reservoir, and the interface energy includes what that gained; had the two crystals been their only source, with pure elements left over, the same cells would give 1.94 J/m², or less if those elements reacted in turn"]}, "run_times": ["structure search with the learned potential PET-MAD, 3 runs (169 to 220 atoms): 805 to 1,146 s each on 16 vCPUs (AMD EPYC).", "r²SCAN relaxation in our DFT code, 3 runs (169 to 220 atoms): 228 to 1,329 s each on 16 vCPUs (AMD EPYC).", "r²SCAN single point in our DFT code (169 atoms): 332 s on 16 vCPUs (AMD EPYC).", "r²SCAN single point in our DFT code, 2 runs (172 to 220 atoms): 260 to 422 s each on 16 vCPUs (AMD EPYC, Intel Xeon)."]}